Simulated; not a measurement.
{"material": "amorphous SiO₂/largely crystalline HfO₂ with an oxide layer of Ca, at 3.6×10¹⁴ cations/cm²", "family": "thinner and thicker dipole layers between amorphous silica and largely crystalline hafnia", "design": {"dopant": "Ca", "codopant": null, "share": 50, "cations": 4}, "added_cations_1e14_per_cm2": {"Ca": 3.63}, "method": "Learned potentials made this structure. NEP89 quenched the two films, and PET-MAD relaxed them, and then, with every mass set to 25 u, melted the middle of the stack at 5000 K, held it at 3200 K for 4.5 ps, cooled it to 1400 K in 9 ps and then to 100 K, and relaxed it. r²SCAN at 500 eV (PAW, Γ point, dipole correction) then relaxed it for up to 12 steps, towards 0.12 eV/Å. Atoms tagged 0 stayed where the potentials put them, and those tagged 2 moved as one body. The undoped stacks' and crystalline oxides' values were calculated beforehand in the DFT code, with the same PAW files. A threshold shift is the vacuum step of a blank, which is the same stack with a layer of HfO₂, less this stack's. The blank's layer has as many cations as this one. What HSE06 adds to the blank is taken from a blank with eight. No cell was tested for whether bonds still join the silica to the hafnia.", "check_against_measurements": "At this dose the method failed its check. With La, Al and Y, mean shifts from the blank were 0.165 V off, where predicting no shift gives 0.166, though the three came out in the measured order. From the stack with no layer, which wasn't the check's zero, they were 0.05 V off. The measured values were interpolated or scaled from other doses, and the other elements and quantities are unchecked at this one. No measured shift was compared for Ca.", "limits": "There is no silicon channel, gate metal or fixed charge, and the layer was put at the interface by hand. The potentials have no explicit long-range electrostatics. PET-MAD's energies favour large dipoles more than r²SCAN's do, so it probably exaggerates differences between layers. The slab's free faces can set its gap. The melt's height is fixed by an assumed volume for each oxide, which the added thickness mostly repeats.", "note": "This is one small glass. Its step scatters from glass to glass by 0.6 to 1.2 V, depending on the layer, so only the mean of many is a prediction. A state's shares are as the DFT code divides it among the atoms, and another division would give other shares.", "zero_of_the_shifts": "The blank only adds HfO₂ to HfO₂, which should shift nothing, yet its vacuum step lies 0.21 ± 0.05 V from that of the stack with no layer, for an unknown cause. So the zero of these shifts is unsure by about that much, and those from the blank were mostly more negative than the measured ones.", "threshold_shift_of_all_cells_V": {"mean": -0.455, "standard_error": 0.08, "cells": 128, "mean_from_the_stack_with_no_layer": -0.241}, "r2SCAN": {"vacuum_step_hafnia_less_silica_eV": -0.019, "slab_gap_eV": 3.987, "highest_filled_state_shares": {"O": 0.96, "Si": 0.0, "Hf": 0.04, "Ca": 0.0}, "lowest_empty_state_shares": {"O": 0.6, "Si": 0.17, "Hf": 0.18, "Ca": 0.05}, "threshold_shift_V": -1.209, "largest_force_left_eV_per_angstrom": 0.107, "dopants": {"Ca": {"effective_coordination_number": 4.75, "oxygen_bond_angstrom": 2.375, "share_of_its_oxygens_on_Si": 0.45, "share_of_its_oxygens_on_Hf": 0.9}}, "Si_O_Si_bridges": 42, "oxygens_on_one_Si": 12, "O_O_bonds": 0}, "structure_from_the_learned_potentials": {"cell_angstrom": [10.5, 10.5, 28.0], "elements": "O Si Si O O O Si O O O O Si O Si Si O Si Si O O O Si Si O O O O O O O O O Si O O O Si Si O O O Si O O O O Si O Si O Si O O O O Si O O Si Si O O Si Si O O Si O Si O O O Hf O O Hf O O Hf O O O Hf Hf Hf O O Hf O O Hf O O Hf O O O Hf O O O O O O Hf Hf O O O O O O O O O O O Hf Hf O O O O O O Hf Hf O O Hf O O Hf Hf Hf O O O O Hf O Hf Hf Hf Ca Ca O O O Ca O Ca", "tags": "11011110011110101111101110110111100101000000001100000110011111001001000012212211222112212211122211111112211121121222122111212212221122222111122111111111", "positions_angstrom": [[1.261, 2.456, 9.865], [1.591, 7.981, 9.571], [0.545, 3.571, 8.975], [10.236, 2.447, 12.189], [10.472, 4.636, 10.021], [1.21, 9.205, 13.127], [5.095, 3.28, 16.86], [4.433, 6.752, 5.388], [5.133, 9.379, 5.884], [8.477, 9.139, 10.726], [4.824, 5.447, 9.606], [0.132, 5.777, 11.116], [0.825, 7.349, 14.952], [8.955, 9.348, 7.024], [4.993, 0.194, 12.219], [5.259, 4.156, 5.444], [1.464, 4.621, 13.696], [6.979, 8.715, 11.218], [6.374, 9.736, 12.343], [4.996, 0.753, 10.664], [9.166, 5.687, 11.931], [8.358, 6.497, 8.278], [2.29, 6.812, 15.323], [4.212, 4.078, 17.959], [4.439, 3.127, 15.395], [4.256, 7.725, 7.825], [8.642, 6.643, 9.812], [1.2, 5.388, 12.28], [6.817, 6.023, 8.202], [4.957, 1.348, 13.31], [6.934, 7.117, 11.687], [3.565, 7.692, 14.871], [5.946, 0.085, 9.546], [9.848, 2.943, 8.001], [9.446, 10.3, 8.238], [3.744, 9.676, 12.431], [4.066, 5.213, 5.822], [0.634, 1.618, 11.118], [5.896, 3.523, 7.854], [5.955, 1.586, 5.929], [10.474, 4.151, 5.711], [6.244, 3.152, 6.308], [1.408, 8.662, 8.061], [2.59, 8.597, 5.821], [10.284, 9.016, 6.099], [8.441, 7.936, 7.598], [7.827, 5.907, 10.993], [10.082, 0.57, 10.536], [6.064, 0.06, 6.542], [7.864, 3.404, 6.122], [1.165, 8.214, 6.528], [2.559, 4.74, 5.374], [1.379, 4.453, 7.877], [7.45, 0.74, 9.652], [1.878, 0.886, 11.821], [1.242, 4.994, 6.326], [0.971, 6.608, 6.357], [2.574, 6.693, 9.459], [2.182, 9.789, 12.016], [8.859, 10.427, 9.765], [6.053, 8.976, 9.9], [7.078, 4.609, 10.327], [9.262, 3.897, 6.786], [3.867, 6.323, 8.615], [2.094, 9.161, 10.515], [5.434, 0.229, 8.042], [4.122, 8.143, 6.227], [0.438, 7.232, 10.474], [6.134, 4.733, 8.915], [9.126, 5.378, 7.428], [7.634, 10.082, 6.385], [3.843, 5.244, 7.421], [4.613, 8.832, 16.189], [5.666, 7.703, 20.809], [5.665, 10.426, 20.616], [7.962, 8.616, 16.163], [9.166, 7.703, 20.808], [7.418, 5.217, 22.57], [2.15, 0.414, 18.187], [0.931, 0.908, 14.688], [9.168, 10.426, 20.616], [0.415, 2.776, 22.62], [9.166, 3.924, 22.197], [8.163, 4.389, 15.85], [9.438, 10.258, 18.519], [3.915, 5.217, 22.571], [9.164, 2.452, 20.808], [10.288, 2.42, 14.13], [3.915, 8.025, 22.622], [7.416, 2.775, 22.626], [9.156, 6.317, 18.254], [0.414, 1.237, 18.891], [1.915, 3.072, 13.729], [9.167, 9.173, 22.199], [0.416, 8.025, 22.622], [0.417, 10.468, 22.573], [8.503, 6.626, 16.281], [0.445, 9.424, 15.027], [4.187, 0.163, 15.506], [5.792, 1.872, 17.181], [6.383, 4.35, 16.827], [0.582, 6.522, 18.938], [8.708, 8.387, 18.131], [0.415, 5.218, 22.571], [2.167, 3.923, 22.197], [3.052, 1.7, 14.969], [3.746, 6.595, 19.041], [6.368, 9.708, 17.084], [7.416, 10.466, 22.573], [3.812, 9.268, 18.15], [3.858, 1.225, 19.006], [9.168, 5.177, 20.613], [9.383, 10.232, 16.474], [2.167, 10.426, 20.616], [5.667, 5.177, 20.614], [5.667, 2.452, 20.81], [5.33, 6.935, 16.817], [5.667, 3.924, 22.197], [7.416, 6.588, 21.097], [9.489, 4.564, 17.37], [9.096, 8.75, 14.491], [2.32, 1.87, 16.784], [2.167, 2.452, 20.808], [7.298, 6.235, 18.98], [3.916, 2.776, 22.623], [3.916, 1.337, 21.099], [5.666, 0.352, 18.529], [7.417, 8.025, 22.624], [2.165, 5.177, 20.614], [2.166, 9.173, 22.198], [7.567, 0.82, 18.987], [2.273, 6.45, 16.903], [0.415, 6.587, 21.096], [5.667, 9.174, 22.199], [0.415, 1.337, 21.097], [2.166, 7.704, 20.806], [3.916, 10.467, 22.574], [6.286, 8.528, 14.957], [1.84, 9.32, 16.58], [2.147, 7.88, 18.363], [10.49, 4.468, 14.453], [7.415, 1.338, 21.099], [3.916, 6.588, 21.096], [5.438, 5.749, 18.34], [1.966, 4.53, 18.365], [6.348, 1.021, 15.041], [7.5, 5.302, 14.262], [8.486, 2.539, 15.017], [0.759, 9.254, 18.784], [9.377, 6.613, 14.02], [2.585, 5.422, 14.507], [5.604, 6.422, 14.487]]}, "structure_after_r2SCAN": {"cell_angstrom": [10.5, 10.5, 28.0], "elements": "O Si Si O O O Si O O O O Si O Si Si O Si Si O O O Si Si O O O O O O O O O Si O O O Si Si O O O Si O O O O Si O Si O Si O O O O Si O O Si Si O O Si Si O O Si O Si O O O Hf O O Hf O O Hf O O O Hf Hf Hf O O Hf O O Hf O O Hf O O O Hf O O O O O O Hf Hf O O O O O O O O O O O Hf Hf O O O O O O Hf Hf O O Hf O O Hf Hf Hf O O O O Hf O Hf Hf Hf Ca Ca O O O Ca O Ca", "tags": "11011110011110101111101110110111100101000000001100000110011111001001000012212211222112212211122211111112211121121222122111212212221122222111122111111111", "positions_angstrom": [[1.28, 2.448, 9.83], [1.626, 7.999, 9.584], [0.545, 3.571, 8.975], [10.402, 2.487, 12.252], [10.546, 4.644, 10.052], [1.335, 9.253, 13.138], [5.49, 3.47, 16.89], [4.433, 6.752, 5.388], [5.133, 9.379, 5.884], [8.525, 9.138, 10.698], [4.827, 5.451, 9.603], [0.201, 5.798, 11.138], [1.135, 7.488, 15.061], [8.955, 9.348, 7.024], [5.124, 0.256, 12.242], [5.259, 4.156, 5.444], [1.671, 4.756, 13.744], [7.029, 8.711, 11.2], [6.46, 9.746, 12.318], [5.055, 0.776, 10.671], [9.234, 5.711, 11.937], [8.358, 6.497, 8.278], [2.608, 6.936, 15.392], [4.61, 4.249, 18.001], [4.805, 3.279, 15.433], [4.256, 7.725, 7.825], [8.69, 6.622, 9.798], [1.283, 5.482, 12.32], [6.817, 6.023, 8.202], [5.204, 1.434, 13.3], [6.996, 7.121, 11.664], [3.917, 7.783, 14.967], [5.969, 0.086, 9.544], [9.848, 2.943, 8.001], [9.446, 10.3, 8.238], [3.846, 9.786, 12.488], [4.066, 5.213, 5.822], [0.687, 1.634, 11.116], [5.896, 3.523, 7.854], [5.955, 1.586, 5.929], [10.474, 4.151, 5.711], [6.244, 3.152, 6.308], [1.408, 8.662, 8.061], [2.59, 8.597, 5.821], [10.284, 9.016, 6.099], [8.441, 7.936, 7.598], [7.888, 5.903, 11.0], [10.058, 0.649, 10.557], [6.064, 0.06, 6.542], [7.864, 3.404, 6.122], [1.165, 8.214, 6.528], [2.559, 4.74, 5.374], [1.379, 4.453, 7.877], [7.469, 0.744, 9.632], [1.954, 0.891, 11.738], [1.242, 4.994, 6.326], [0.971, 6.608, 6.357], [2.563, 6.678, 9.438], [2.298, 9.821, 12.017], [8.881, 10.445, 9.767], [6.094, 8.978, 9.886], [7.107, 4.618, 10.319], [9.262, 3.897, 6.786], [3.867, 6.323, 8.615], [2.227, 9.133, 10.529], [5.434, 0.229, 8.042], [4.122, 8.143, 6.227], [0.471, 7.266, 10.496], [6.134, 4.733, 8.915], [9.126, 5.378, 7.428], [7.634, 10.082, 6.385], [3.843, 5.244, 7.421], [4.977, 8.996, 16.231], [6.074, 7.897, 20.887], [6.072, 10.62, 20.693], [8.308, 8.765, 16.245], [9.573, 7.896, 20.885], [7.825, 5.41, 22.648], [2.563, 0.562, 18.29], [1.309, 1.014, 14.716], [9.576, 10.62, 20.694], [0.823, 2.969, 22.698], [9.573, 4.117, 22.275], [8.611, 4.55, 15.887], [9.84, 10.432, 18.603], [4.322, 5.411, 22.648], [9.571, 2.646, 20.885], [10.598, 2.491, 14.187], [4.322, 8.219, 22.7], [7.823, 2.969, 22.703], [9.543, 6.485, 18.325], [0.824, 1.412, 18.966], [2.158, 3.217, 13.766], [9.575, 9.366, 22.277], [0.824, 8.218, 22.7], [0.824, 10.661, 22.65], [8.888, 6.784, 16.342], [0.779, 9.556, 15.132], [4.527, 0.332, 15.547], [6.175, 2.061, 17.228], [6.76, 4.554, 16.805], [0.972, 6.7, 19.008], [9.087, 8.567, 18.204], [0.822, 5.411, 22.648], [2.574, 4.116, 22.275], [3.374, 1.853, 15.043], [4.142, 6.76, 19.116], [6.729, 9.93, 17.082], [7.823, 10.659, 22.65], [4.198, 9.436, 18.208], [4.262, 1.403, 19.076], [9.575, 5.37, 20.691], [9.817, 10.378, 16.551], [2.574, 10.619, 20.693], [6.074, 5.371, 20.692], [6.074, 2.646, 20.888], [5.723, 7.149, 16.964], [6.074, 4.117, 22.275], [7.823, 6.782, 21.174], [9.872, 4.725, 17.46], [9.408, 8.929, 14.575], [2.682, 2.015, 16.851], [2.574, 2.645, 20.885], [7.696, 6.408, 19.055], [4.324, 2.97, 22.701], [4.323, 1.53, 21.176], [6.074, 0.54, 18.585], [7.824, 8.218, 22.702], [2.572, 5.37, 20.692], [2.574, 9.366, 22.276], [7.968, 0.994, 19.044], [2.642, 6.555, 16.965], [0.822, 6.781, 21.174], [6.074, 9.367, 22.277], [0.822, 1.53, 21.175], [2.573, 7.897, 20.884], [4.323, 10.66, 22.651], [6.632, 8.606, 15.023], [2.23, 9.428, 16.642], [2.538, 8.021, 18.419], [10.722, 4.578, 14.538], [7.822, 1.531, 21.176], [4.323, 6.782, 21.174], [5.832, 5.91, 18.437], [2.358, 4.66, 18.495], [6.658, 1.226, 15.054], [7.877, 5.465, 14.329], [8.82, 2.654, 15.09], [1.174, 9.428, 18.864], [9.671, 6.826, 13.991], [2.813, 5.576, 14.498], [5.95, 6.438, 14.725]]}, "run_times": ["melt and quench of 2 cells with the learned potential PET-MAD, 64 runs (152 atoms): 1,801 to 5,402 s each on 4 vCPUs (AMD EPYC, Intel Xeon).", "r²SCAN relaxation, 128 runs (152 atoms): 85 to 883 s each on 16 vCPUs (AMD EPYC, Intel Xeon).", "HSE06 single point, 4 runs (152 atoms): 352 to 643 s each on 16 vCPUs (AMD EPYC, Intel Xeon)."]}